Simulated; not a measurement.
{"formula": "Ba3CaMo2O9", "space_group": "C2", "property": "a calculation that gave no result", "of": {"calculation": "a search for hops corrected by DFT", "settings": {"ion": "O", "by": "vacancy", "directions": 1}}, "method": {"name": "a search for hops corrected by DFT, for the crystal as relaxed in r²SCAN+U (U = 2.7 eV on Mo)", "program": "UPET 0.3.1, and the DFT code"}, "notes": ["The remaining notes are on the crystal's structure and ground state.", "The gap in r²SCAN+U may be too narrow, but a U on Mo or W can also open a gap in a crystal that is really a metal.", "r²SCAN+U can choose the wrong magnetic order, or give one to a crystal that really has none.", "A U can give moments to a compound with one d electron that really has none, as it does the metal SrVO₃, and VO₂, whose ions really pair.", "With a U, an order of the d orbitals can distort a crystal far more than it really does."], "caution": "Some of these results are doubtful; see the notes after them.", "structure": {"cell": {"a": 10.27, "b": 5.846, "c": 7.241, "beta": 90.74}, "sites": [["Ba", "2a", 0, 0, 0], ["Ba", "4c", 0.1671, 0.4936, 0.3319], ["Ca", "2b", 0, 0.996, 0.5], ["Mo", "4c", 0.1653, 0.4944, 0.8327], ["O", "2a", 0, 0.5008, 0], ["O", "4c", 0.0874, 0.263, 0.6848], ["O", "4c", 0.0919, 0.7333, 0.6954], ["O", "4c", 0.1796, 0.9895, 0.3193], ["O", "4c", 0.2452, 0.2808, 0.0043]], "relaxed_in": "r²SCAN+U (U = 2.7 eV on Mo)", "starting_structure": "a calculated one from the Alexandria database"}, "ground_state": {"method": "r²SCAN+U", "program": "dft", "energy_above_hull_meV_per_atom": 10, "magnetic_order": "antiferromagnetic"}, "notes_on_the_results": {"notes": ["Those differ slightly, which adds to the error of any difference between the runs, and can by itself fail a check.", "No barrier is given for O by vacancies, since what the learned potential takes for a saddle is, in DFT, lower than the place that it leads from, so the true saddle wasn't found. The search ran in the learned potential PET-OMat, in a supercell of 60 atoms that repeats every 9.3 Å, with the crystal's lattice held. The vacancy is made by removing O²⁻, against a uniform background charge. As the potential relaxes it in this supercell, without DFT, the vacancy is lowest at O3. It is as low at O4, 0.04 eV higher at O2, 0.30 eV higher at O5 and 0.31 eV higher at O1. In r²SCAN+U, O5 is the lowest, and O1 is 0.07 eV higher, O4 is 0.26 eV higher, O2 is 0.46 eV higher and O3 is 0.47 eV higher. Energies are counted from the vacancy's lowest form, and the potential's values, in the same supercell, are in brackets. Those values and all of the potential's other figures below come from structures that the potential relaxed and DFT didn't. The potential's figures are counted from its own lowest form, which it puts 0.30 eV below the one that is lowest in r²SCAN+U. The vacancy's hops calculated in r²SCAN+U are one from O4 to O2, of 2.74 Å along ⟨110⟩, with its saddle at 0.13 eV (0.41); one from O5 to O1, of 2.83 Å along ⟨110⟩, at 0.14 eV (0.88); one from O5 to O4, of 2.76 Å, at 0.19 eV (0.49); one from O4 to O3, of 2.75 Å along ⟨110⟩, at 0.20 eV (0.34); one from O5 to O2, of 2.81 Å along ⟨102⟩, at 0.28 eV (0.85); one from O5 to O4, of 2.93 Å, at 0.34 eV (0.46); one from O5 to O5, of 2.93 Å along b, at 0.38 eV (0.93); one from O5 to O3, of 2.74 Å, at 0.53 eV (0.43); one from O5 to O1, of 3.09 Å along ⟨110⟩, at 0.58 eV (0.91). The potential's own energies, on structures that it relaxed and DFT didn't, give 0.49 eV in this supercell. Taken as they stand, DFT's give a path in the ab plane at 0.34 eV. That figure fails a check, so it may be far off, and doesn't count as a value. The potential's own figures are also in doubt, since the vacancy's forms shift against each other by 0.32 eV between supercells of 60 and 240 atoms. Within one search, any second potential only recalculates the energies, with no atom moved, and its figures aren't given here.", "The remaining notes are on the crystal's structure and ground state.", "The crystal's relaxation began in space group P-3m1 with 15 atoms in the primitive cell, and didn't keep that symmetry."]}, "run_times": {"this_calculation": ["The learned potential PET-OMat, relaxations and nudged elastic bands for a vacancy's hops, then single points of the smaller cell in MACE-MPA-0 (59 atoms, at least 18 paths, minima and saddles relaxed again with 239 atoms): 12 min on 16 vCPUs (AMD EPYC).", "The learned potential PET-OMat, finite-difference Hessian to precondition DFT's steps, 14 runs (59 atoms): 23 to 52 s each on 4 vCPUs, summing to 9.2 min.", "r²SCAN+U single point, 56 runs (59 atoms, 1 k-point, spin-polarised, charged cell): 41 s to 5.2 min each on 4 vCPUs, summing to 85 min.", "r²SCAN+U single point, 29 runs (59 atoms, 1 k-point, spin-polarised, charged cell): 1.9 to 11 min each on 4 vCPUs, summing to 2.4 h.", "Together these used 19 vCPU-hours."]}}